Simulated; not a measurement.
{"formula": "LuFeO3", "space_group": "Pnma", "property": "relaxed structure and ground state", "method": {"name": "HSEsol", "program": "dft", "in_general": "The crystal is relaxed with density functional theory in a plane-wave PAW code, using HSEsol, a hybrid of PBEsol with a quarter of exact exchange at short range, with spin. DFT starts from a learned potential's guess (PET-MAD or PET-OMat) where that lies near the starting structure, and from the starting structure too where the guess goes far. A few collinear magnetic orders are tried wherever a moment survives, and the relaxation keeps the starting symmetry unless such an order lowers it. All this is at 0 K, for perfectly ordered crystals, without zero-point energy, spin–orbit coupling, a Hubbard U or long-range dispersion forces. Here r²SCAN relaxes each crystal first and searches its magnetic orders. HSEsol then relaxes it again on a coarser k-mesh, and its energy is corrected to the usual mesh by the change that r²SCAN shows between the two. In HSE06, where we tested it, that leaves an error of about 2 meV per atom in an insulator, and up to 20 in a metal. Where both functionals give a crystal no moments and a gap of over 0.15 eV, and r²SCAN shows that the coarser mesh displaces its structure, that is corrected in the same way.", "caveats": ["HSEsol keeps HSE06's screening length, which HSE06's authors chose partly by its agreement with 13 solids' measured band gaps, and this crystal may have been among them."]}, "values": {"volume_Å3_per_atom": 10.67, "density_g_per_cm3": 8.68, "formation_energy_eV_per_atom": -2.804, "band_gap_eV": 3.58, "least_direct_gap_eV": 3.58, "magnetic_order": "antiferromagnetic", "net_spin_moment_μB_per_formula_unit": 0.0, "largest_atomic_spin_moment_μB": 3.95}, "structure": {"cell": {"a": 5.508, "b": 7.503, "c": 5.162}, "sites": [["Lu", "4c", 0.0721, 0.25, 0.4784], ["Fe", "4a", 0, 0, 0], ["O", "4c", 0.4542, 0.25, 0.6212], ["O", "8d", 0.1936, 0.5618, 0.69]], "relaxed_in": "HSEsol", "starting_structure": "a measured one from the Crystallography Open Database", "before_relaxation": {"space_group": "Pnma", "cell": {"a": 5.547, "b": 7.565, "c": 5.213}, "sites": [["Lu", "4c", 0.0715, 0.25, 0.48], ["Fe", "4a", 0, 0, 0], ["O", "4c", 0.4539, 0.25, 0.6199], ["O", "8d", 0.1929, 0.5621, 0.6893]]}}, "measured": ["Measured at an unlisted temperature: a = 5.547 Å, b = 7.565 Å and c = 5.213 Å (Marezio et al., Acta Crystallographica B 26, 2008, 1970; COD 2107090). The relaxed volume is 2.5% smaller. In the measured cell, the relaxed fractional coordinates put every atom within 0.01 Å of its measured place."], "notes_on_the_results": {"notes": ["Relaxed LuFeO₃: space group Pnma, 20 atoms in the primitive cell, 10.67 Å³ per atom, 8.68 g/cm³", "Neighbours: Lu has 8 O at 2.17 to 2.67 Å [1 more O at 3.16 Å]. Fe has 6 O (2 at 1.98, 2 at 1.99 and 2 at 2.01 Å) [FeO₆ octahedron]. O1 has 2 Fe at 1.99 Å and 2 Lu at 2.17 and 2.23 Å. O2 has 2 Fe at 1.98 and 2.01 Å (143° apart) and 3 Lu (1 at 2.21, 1 at 2.42 and 1 at 2.67 Å). The shortest Lu–Fe distance is 3.01 Å, Lu–Lu 3.63 Å and Fe–Fe 3.75 Å.", "Formation energy: −2.804 eV per atom, from hcp Lu (space group P6_3/mmc, ferromagnetic in the lowest state that our search found in HSEsol, unlike the real metal), ferromagnetic bcc Fe (space group Im-3m) and O₂ molecules.", "Magnetism: antiferromagnetic, with no net moment. Spins are opposed in all of the Fe–Fe pairs at 3.75 Å and in all at 3.77 Å. The spins form alternating (110) layers, 2.2 Å apart. The pairs that O bridges at over 140° are Fe–O–Fe at 3.75 Å (140°) and 3.77 Å (143°), all opposed. The moments within atomic spheres, whose radii are about 0.4 of each atom's shortest bond and so grow with it, are Fe ±3.95 μB. r²SCAN searched the magnetic orders from 18 collinear starts, and its best with opposed spins was then relaxed in HSEsol, as were parallel spins. In HSEsol it lies 196 meV per Fe below them. In r²SCAN itself, the best order with opposed spins lies 270 meV per Fe below parallel spins.", "r²SCAN had relaxed the crystal to 10.89 Å³ per atom.", "Band gap (HSEsol): 3.58 eV, direct, at the zone-boundary point k = (0, 0.5, 0.5). On this structure r²SCAN's gap is 1.63 eV, and direct. Here k is in the reciprocal axes of the conventional cell."]}, "run_times": {"this_calculation": ["r²SCAN single point, 7 runs (20 atoms): from 10 s (24 k-points, spin-polarised) to 25 s (72 k-points, spin-polarised, light settings) on 4 vCPUs, summing to 1.8 min.", "r²SCAN single point, 21 runs (spin-polarised): from 7 s (20 atoms, 72 k-points, light settings) to 52 s (40 atoms, 36 k-points, light settings) on 16 vCPUs, summing to 6.7 min.", "r²SCAN relaxation, 2 runs (20 atoms, spin-polarised): 10 s (54 k-points, 5 steps) and 11 s (90 k-points, 6 steps) on 16 vCPUs (AMD EPYC).", "HSEsol single point, 4 runs (20 atoms, 24 k-points, spin-polarised): 1.8 to 3.2 min each on 16 vCPUs (AMD EPYC), summing to 11 min.", "PBEsol+U single point, 2 runs (20 atoms, 18 k-points, spin-polarised): 16 s each on 4 vCPUs (Intel Xeon).", "HSEsol relaxation, 2 runs (20 atoms, 24 k-points, spin-polarised, 6 steps): 6.1 to 7.6 min each on 16 vCPUs (AMD EPYC).", "r²SCAN single point with band energies, 2 runs (20 atoms, 200 k-points, spin-polarised): 16 s (bands at 10 k-points) and 39 s (bands at 101 k-points) on 16 vCPUs (AMD EPYC).", "HSEsol single point with band energies (20 atoms, 32 k-points, bands at 1 k-point, spin-polarised): 1.8 min on 16 vCPUs (AMD EPYC).", "Together these used 9.2 vCPU-hours."]}}